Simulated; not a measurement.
{"formula": "Sr2SnO2Se2", "space_group": "C2/m", "property": "electric field gradients and quadrupole couplings", "method": {"name": "r²SCAN", "program": "dft", "known_error": "In our tests on 74 crystals, 83 quadrupole couplings of various elements lay typically 10% from the measured ones, and within 25% four times in five, though small ones can be far off."}, "notes": ["The gradients are for atoms at rest. Vzz is the tensor's principal value of largest size. A coupling is the size of eQVzz/h, for the isotope's tabulated quadrupole moment Q (Stone, IAEA, INDC(NDS)-0833, 2021).", "Spin–orbit coupling is left out, which can move the gradients at and beside Sn. In our tests it moved some heavy elements' by next to nothing, and Bi's in Bi₂Se₃ by over half.", "The remaining notes are on the crystal's structure and ground state.", "The gap in r²SCAN is typically 20 to 30% too narrow, by our tests."], "values": {"sites": {"Sr": {"Vzz_1e21_V_per_m2": 4.69, "asymmetry": 0.69, "isotope": "87Sr", "quadrupole_coupling_size_MHz": 34.6, "highest_NQR_line_MHz": 5.53}, "Sn": {"Vzz_1e21_V_per_m2": -23.8, "asymmetry": 0.01}, "O": {"Vzz_1e21_V_per_m2": 9.75, "asymmetry": 0.06, "Vzz_axis": "towards a neighbouring Sn", "isotope": "17O", "quadrupole_coupling_size_MHz": 6.03, "highest_NQR_line_MHz": 1.81}, "Se": {"Vzz_1e21_V_per_m2": -16.6, "asymmetry": 0.28}}}, "structure": {"cell": {"a": 12.192, "b": 3.949, "c": 7.311, "beta": 121.05}, "sites": [["Sr", "4i", 0.1924, 0, 0.7427], ["Sn", "2a", 0, 0, 0], ["O", "4i", 0.1818, 0, 0.0746], ["Se", "4i", 0.4458, 0, 0.6969]], "relaxed_in": "r²SCAN", "starting_structure": "a calculated one from the Alexandria database"}, "ground_state": {"method": "r²SCAN", "program": "dft", "energy_above_hull_meV_per_atom": 62, "magnetic_order": "none"}, "notes_on_the_results": {"notes": ["By Löwdin's projections, O's p orbital along the axis of Vzz holds 1.51 electrons, and the two across it 1.76 each on average. These counts move charge from anions to cations, so they compare only between sites with like neighbours, and to about 0.03 electron. In our tests such counts followed large changes of a gradient, but not always those of about 10%."]}, "run_times": {"this_property": ["r²SCAN single point with electric field gradients (7 atoms, 288 k-points): 11 s on 4 vCPUs (AMD EPYC).", "r²SCAN single point (7 atoms, 288 k-points): 16 s on 4 vCPUs (AMD EPYC).", "Together these used 1.8 vCPU-minutes."]}}